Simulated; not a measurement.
{"formula": "CaBiO3", "space_group": "R3", "property": "effective masses", "method": {"name": "r²SCAN without spin–orbit coupling or phonons, as the bare bands' conductivity masses, averaged over each edge's carriers at 300 K", "program": "The DFT code and BoltzTraP2 26.3.1", "known_error": "In our tests against HSE06 with spin–orbit coupling, r²SCAN's mean masses were 8% off for the electrons of 12 semiconductors and 13% off for the holes of nine, which were mostly too light."}, "notes": ["A carrier's mass is the harmonic mean over directions.", "The distance to the next band is the least at one k-point, among the states within 0.1 eV of the edge.", "Spin–orbit coupling on its heavy atoms can change the masses markedly.", "Coordinates of k are in the reciprocal axes of the conventional cell.", "The remaining notes are on the crystal's structure and ground state.", "The gap in r²SCAN is typically 20 to 30% too narrow, by our tests."], "caution": "Some of these results are doubtful; see the notes after them.", "structure": {"cell": {"a": 5.818, "c": 15.287}, "sites": [["Ca", "3a", 0, 0, 0], ["Ca", "3a", 0, 0, 0.494], ["Bi", "3a", 0, 0, 0.2181], ["Bi", "3a", 0, 0, 0.7081], ["O", "9b", 0.0443, 0.7081, 0.7734], ["O", "9b", 0.0612, 0.3761, 0.2813]], "relaxed_in": "r²SCAN", "starting_structure": "a calculated one from the Alexandria database"}, "values": {"electron_mass_mₑ": 0.7, "electron_masses_by_direction_mₑ": {"in the ab plane": 0.69, "along c": 0.71}, "electron_density_of_states_mass_mₑ": 1.5, "effective_density_of_conduction_states_at_300_K_per_cm3": 4.7e+19, "conduction_bottom_at": "zone-boundary point k = (0.5, 0, 0.5)", "distance_to_the_next_conduction_band_eV": 3.3, "hole_mass_mₑ": 1.8, "hole_masses_by_direction_mₑ": {"in the ab plane": 2.5, "along c": 1.1}, "hole_density_of_states_mass_mₑ": 7.6, "effective_density_of_valence_states_at_300_K_per_cm3": 5.2e+20, "valence_top_at": "near k = (0.41, −0.39, 1.3)", "distance_to_the_next_valence_band_eV": 1.36}, "ground_state": {"method": "r²SCAN", "program": "dft", "energy_above_hull_meV_per_atom": 20, "magnetic_order": "none"}, "notes_on_the_results": {"notes": ["HSE06 puts the valence top at zone-boundary point k = (0, 0.5, 1), so the holes' masses may differ from these.", "The remaining notes are on the crystal's structure and ground state.", "The crystal lies 20 meV per atom above another structure of this formula, one from OQMD in space group R3 too but with its atoms arranged differently."]}, "run_times": {"this_property": ["r²SCAN single point with band energies, 2 runs (10 atoms, 4×4×4 k-mesh): 10 s (bands at 1 k-point) and 12 s (bands at 60 k-points) on 4 vCPUs (AMD EPYC).", "r²SCAN single point with band energies, 4 runs (10 atoms, 4×4×4 k-mesh): from 10 s (bands at 267 k-points) to 17 s (bands at 287 k-points) on 16 vCPUs (AMD EPYC), summing to 57 s.", "BoltzTraP2, band interpolation and Boltzmann transport (10 atoms, 2 bands, 574 irreducible k-points): 6 s on 4 vCPUs (AMD EPYC).", "Together these used 17 vCPU-minutes."]}}